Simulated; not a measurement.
{"formula": "Ag2HgSiSe2S2", "space_group": "Fmm2", "property": "electronic permittivity and Born charges", "method": {"name": "HSE06 perturbation theory, with the ions held, on the structure from r²SCAN", "program": "dft", "known_error": "In our tests of HSE06 on 19 crystals without moments, the electronic permittivity was typically 2% from the measured one, and at worst 35% too low."}, "notes": ["Those differ slightly, which adds to the error of any difference between the runs, and can by itself fail a check.", "The structure's stability wasn't tested in HSE06.", "The values leave out spin–orbit coupling.", "The remaining notes are on the crystal's structure and ground state.", "r²SCAN puts Cu's and Ag's filled d levels too high, so such a compound's gap is typically 0.6 to 1.1 eV too narrow, and can close."], "caution": "Some of these results are doubtful; see the notes after them.", "structure": {"cell": {"a": 8.013, "b": 8.198, "c": 11.757}, "sites": [["Ag", "8b", 0.25, 0.25, 0], ["Hg", "4a", 0, 0, 0.2456], ["Si", "4a", 0, 0, 0.7285], ["Se", "8c", 0, 0.2166, 0.8525], ["S", "8d", 0.2166, 0, 0.6229]], "relaxed_in": "r²SCAN", "starting_structure": "a calculated one from the Open Quantum Materials Database"}, "values": {"electronic_permittivity": null, "refractive_index": null, "principal_refractive_indices": null, "birefringence": null, "reflectance_below_the_gap": null, "electronic_polarisability_Å3_per_formula_unit": null, "electronic_permittivity_tensor": null, "born_charges_e": null}, "ground_state": {"method": "r²SCAN", "program": "dft", "energy_above_hull_meV_per_atom": 41, "magnetic_order": "none"}, "notes_on_the_results": {"notes": ["The numbers that follow are only as calculated, and are too unsure to count as results. The response to a field didn't converge with the k-points of our usual mesh, and no finer one was run.", "Electronic permittivity ε∞, with the ions held: 6.21 along a, 7.31 along b and 6.13 along c, with a mean of 6.55. Well below the gap and above the vibrations, the mean gives a refractive index of 2.560, and the birefringence is 0.227.", "Born charges in e, as means over directions: Ag +1.18 (principal values +1.06, +1.09 and +1.39), Hg +2.71 (principal values +1.74, +3.03 and +3.38), Si +2.85 (principal values +2.31, +3.10 and +3.13), Se −1.83 (principal values −3.02, −1.41 and −1.06), S −2.13 (principal values −3.23, −1.72 and −1.46).", "Where the gap without exact exchange is narrow or closed, as it is here, HSE06's electronic permittivity can be far off."]}, "run_times": {"this_property": ["HSE06 single point (8 atoms, 45 k-points): 15 s on 16 vCPUs (Intel Xeon).", "HSE06 DFPT permittivity and Born charges with their ground state (8 atoms, 45 k-points): 8.0 min on 16 vCPUs (AMD EPYC).", "r²SCAN DFPT permittivity and Born charges with their ground state (8 atoms, 45 k-points): 3.4 min on 4 vCPUs (AMD EPYC).", "r²SCAN DFPT permittivity and Born charges with their ground state (8 atoms, 200 k-points, further k-points of its own for the field's response): 72 s on 16 vCPUs (AMD EPYC).", "Together these used 2.7 vCPU-hours."]}}